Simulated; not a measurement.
{"title": "The resistivity that dilute Nb adds to NiSi", "method": "Plane-wave PAW DFT in our DFT code, at 570 eV with a Fermi–Dirac smearing of 0.1 eV. In a small cell of 64 sites, r²SCAN relaxed each defect from one or more shaken starts with no symmetry, and the lowest end was searched for lower electronic and magnetic states in each functional but LAK, which is run without spin, and only where r²SCAN finds no moment. A moment that gains under 0.01 eV is dropped. That form, and up to two within 0.2 eV of it, were then relaxed with their symmetry held in a large cell of 192 sites at the crystal's own lattice, which chose between them. The resistivity is that of a lone defect in the infinite metal, to all orders in the large cell's self-consistent potential (on 3×3×3 k-points), and is averaged over its equivalent sites and orientations. One at.% is one defect for each 100 of the crystal's atoms. PBEsol, RPBE and LAK take the same structure, scaled to their own volume of the crystal. It's the cold, dilute limit, with no phonons, clusters or Kondo effect, and with no spin–orbit coupling unless that is named.", "our tests": "In our r²SCAN tests on about ten symmetric defects in six good metals, a denser mesh or a smearing of 0.04 eV changed the resistivity by at most 2%, and a cell of half the size by at most 4% (or 5% for one very weak scatterer). On 28 impurities' places, about twice as many fresh starts of the same kinds found nothing lower by more than about 0.01 eV, but other kinds of start often did. The functionals' spread is no bound on the error. Where H, B, C, N, O, F, P, S, Cl or Ar stands for a host atom, it was also searched from farther off that site. That found a lower form or pair at about one site in five, as their records say. Other guests had that search only in a few roomy hosts. About 600 of the searched sites also had a wider search in VASP, which led to a still lower form or pair at about 4% of them, so some of the rest probably have one too.", "lab check": "This method passed its lab check on elemental metals. The main method differed from the measured residual resistivities of 67 solutes and vacancies, in 12 elemental metals, by 30% on average, where our limit for passing is 35%. The 6 vacancies were off by a factor of 1.6 on average (5 too high), and the 12 solutes in cobalt by a factor of 1.6 on average (11 too low). The worst was a magnetic solute, too low by a factor of 4.9 in r²SCAN, but within a quarter in three other functionals. The main method differed from 6 less certain values, among them Ru's only two, by a factor of 2.3 on average. We found no measurement for Rh, Ir or a compound.", "host": {"formula": "NiSi", "structure": "MnP type", "space group": "Pnma (62)", "a, b and c in r²SCAN, Å": [5.112, 3.343, 5.573]}, "defects": [{"defect": "Nb on the Ni site", "the added resistivity in the dilute limit, in µΩ·cm per at.%, as a mean over directions": {"r²SCAN": 33.8, "PBEsol": 33.0, "RPBE": 34.1, "LAK": 34.9}, "the methods' range, as % of their mean": 6, "that resistivity along each axis, in r²SCAN": {"a": 27.0, "b": 35.6, "c": 38.7}, "that resistivity from the small cell, in r²SCAN": {"relaxed": 34.1, "with the host's atoms left on their sites": 25.4}, "the relaxed defect, in r²SCAN": {"nearest atoms' distances from it, Å (and those of their sites in the perfect crystal)": ["1 Si at 2.42 (2.21)", "2 Si at 2.49 (2.27)", "2 Si at 2.52 (2.48)", "1 Si at 2.57 (2.53)", "2 Ni at 2.67 (2.53)", "1 Ni at 2.67 (2.60)", "1 Ni at 2.84 (2.82)"], "largest move of a host atom, Å": 0.22, "distance from the site's middle, Å": 0.25, "swelling of the crystal at a fixed number of sites, Å³, from the stress": 11.5, "Bader charge, e": 0.86, "host atoms' median Bader charges, e": {"Ni": -0.53, "Si": 0.53}}, "search": {"starts": 1}}, {"defect": "Nb on the Si site", "the added resistivity in the dilute limit, in µΩ·cm per at.%, as a mean over directions": {"r²SCAN": 34.7, "PBEsol": 35.4, "RPBE": 35.0, "LAK": 34.4}, "the methods' range, as % of their mean": 3, "that resistivity along each axis, in r²SCAN": {"a": 28.6, "b": 40.2, "c": 35.2}, "that resistivity from the small cell, in r²SCAN": {"relaxed": 34.8, "with the host's atoms left on their sites": 25.0}, "the relaxed defect, in r²SCAN": {"nearest atoms' distances from it, Å (and those of their sites in the perfect crystal)": ["2 Ni at 2.40 (2.10)", "2 Ni at 2.52 (2.37)", "1 Ni at 2.56 (2.55)", "1 Ni at 2.59 (2.67)", "2 Si at 2.77 (2.74)", "1 Si at 2.93 (2.91)", "1 Si at 2.93 (3.02)", "2 Si at 3.00 (3.06)"], "largest move of a host atom, Å": 0.31, "distance from the site's middle, Å": 0.35, "swelling of the crystal at a fixed number of sites, Å³, from the stress": 6.5, "Bader charge, e": 1.29, "host atoms' median Bader charges, e": {"Ni": -0.52, "Si": 0.52}}, "search": {"starts": 1}}], "where it sits": {"about": "Each place's energy over the lowest one's, in eV, with any host atom that it replaces returned to the crystal. Vibrations are left out, and this doesn't say how much dissolves. The energies depend on the host's chemical potentials, and are given at the two outer bounds, where one of its own point defects costs nothing. A compound that forms a second phase first can stop an eV or more short of either. A functional is left out if those defects lack it, or if in it they would form by themselves. A place that is lowest at both bounds is lowest at any composition, and otherwise these don't settle it.", "at the bound that is rich in Ni": {"on the Ni site": {"r²SCAN": 1.35, "PBEsol": 1.28, "RPBE": 1.03}, "on the Si site": {"r²SCAN": 0.0, "PBEsol": 0.0, "RPBE": 0.0}}, "at the bound that is rich in Si": {"on the Ni site": {"r²SCAN": 0.0, "PBEsol": 0.0, "RPBE": 0.0}, "on the Si site": {"r²SCAN": 2.86, "PBEsol": 2.85, "RPBE": 2.71}}, "halfway between those": {"on the Ni site": {"r²SCAN": 0.0, "PBEsol": 0.0, "RPBE": 0.0}, "on the Si site": {"r²SCAN": 0.76, "PBEsol": 0.78, "RPBE": 0.84}}}, "series": ["The resistivity of Nb in place of an atom in conductors for wiring", "The resistivity of foreign atoms on the Ni site of NiSi", "The resistivity of foreign atoms on the Si site of NiSi"], "structures, in r²SCAN": {"crystal": {"primitive vectors, Å": [[0.0, -3.3428, 0.0], [-5.1118, 0.0, 0.0], [0.0, 0.0, -5.5733]], "atoms, Å": ["Ni -5.0729 -2.5071 -1.7332", "Ni -2.5949 -0.8357 -4.5198", "Ni -0.039 -0.8357 -3.8401", "Ni -2.517 -2.5071 -1.0535", "Si -4.1978 -2.5071 -5.1098", "Si -3.47 -0.8357 -2.3232", "Si -0.914 -0.8357 -0.4635", "Si -1.6419 -2.5071 -3.2501"], "supercell, in primitive vectors": [[-3, 2, 0], [-3, -2, 0], [3, 0, 2]]}, "Nb on the Ni site": {"place in the crystal, Å": [-5.073, -2.507, -1.733], "nearest atoms, from there": ["Nb 0.115 0 -0.222", "Si -0.979 1.64 1.352", "Si -0.979 -1.64 1.352", "Si 0.883 0 2.228", "Si -1.814 0 -1.678", "Si 1.743 -1.838 -0.623", "Si 1.743 1.838 -0.623", "Ni -2.598 0 0.615", "Ni 2.638 0 0.654", "Ni -0.077 1.792 -2.192", "Ni -0.077 -1.792 -2.192", "Ni -0.004 -3.239 0.019", "Ni -0.004 3.239 0.019", "Si 0.849 0 -3.314", "Si 3.435 0 -1.537", "Ni -0.079 -1.685 3.524", "Ni -0.079 1.685 3.524", "Si -3.526 1.692 -0.621", "Si -3.526 -1.692 -0.621", "Si -1.701 3.33 -1.506", "Si -1.701 -3.33 -1.506", "Si 0.89 3.332 2.213", "Si 0.89 -3.332 2.213", "Ni 2.487 1.67 2.804", "Ni 2.487 -1.67 2.804", "Ni 2.495 -1.692 -2.8", "Ni 2.495 1.692 -2.8"]}, "Nb on the Si site": {"place in the crystal, Å": [-4.198, -2.507, -5.11], "nearest atoms, from there": ["Nb -0.065 0 0.349", "Ni 1.728 0 -1.473", "Ni -0.857 0 -2.121", "Ni 1.705 -1.791 0.538", "Ni 1.705 1.791 0.538", "Ni -1.091 1.934 1.34", "Ni -1.091 -1.934 1.34", "Si -1.825 -1.724 -0.923", "Si -1.825 1.724 -0.923", "Si 2.518 0 1.738", "Si -2.591 0 1.834", "Si 0.706 -1.694 2.701", "Si 0.706 1.694 2.701", "Si 0.723 1.661 -2.732", "Si 0.723 -1.661 -2.732", "Si 0.017 -3.343 -0.049", "Si 0.017 3.343 -0.049", "Ni -0.857 0 3.281", "Ni -3.409 0 -1.493", "Si 3.341 1.686 -0.963", "Si 3.341 -1.686 -0.963", "Ni -3.543 1.703 0.6", "Ni -3.543 -1.703 0.6", "Ni 1.708 3.37 -1.541", "Ni 1.708 -3.37 -1.541", "Ni -0.871 3.391 -2.219", "Ni -0.871 -3.391 -2.219"]}}, "run_times": ["r²SCAN relaxation of the perfect crystal in our DFT code (8 atoms): 19 s on 8 vCPUs (AMD EPYC).", "r²SCAN relaxations from several starts, without symmetry, in our DFT code, 2 runs (64 atoms): 399 to 617 s each on 16 vCPUs (AMD EPYC, Intel Xeon 6975P-C).", "r²SCAN search for lower electronic states in our DFT code, 2 runs (64 atoms): 630 to 862 s each on 16 vCPUs (AMD EPYC 9755, Intel Xeon).", "PBEsol stresses of the perfect crystal, for its volume, in our DFT code (8 atoms): 35 s on 8 vCPUs (AMD EPYC).", "PBEsol search for lower electronic states in our DFT code, 2 runs (64 atoms): 146 to 226 s each on 16 vCPUs (AMD EPYC, Intel Xeon 6975P-C).", "RPBE stresses of the perfect crystal, for its volume, in our DFT code (8 atoms): 35 s on 8 vCPUs (AMD EPYC).", "RPBE search for lower electronic states in our DFT code, 2 runs (64 atoms): 171 to 520 s each on 16 vCPUs (AMD EPYC, Intel Xeon Platinum 8488C).", "r²SCAN relaxation in our DFT code, 2 runs (192 atoms): 471 to 565 s each on 16 vCPUs (Intel Xeon, Intel Xeon 6975P-C).", "r²SCAN residual resistivity in our DFT code, 6 runs (64 to 192 atoms): 202 to 808 s each on 16 vCPUs (AMD EPYC 9755, Intel Xeon 6975P-C).", "PBEsol residual resistivity in our DFT code, 2 runs (192 atoms): 569 to 922 s each on 16 vCPUs (Intel Xeon, Intel Xeon Platinum 8259CL).", "RPBE residual resistivity in our DFT code, 2 runs (192 atoms): 485 to 519 s each on 16 vCPUs (Intel Xeon 6975P-C).", "LAK stresses of the perfect crystal, for its volume, in our DFT code (8 atoms): 39 s on 8 vCPUs (AMD EPYC).", "LAK residual resistivity in our DFT code, 2 runs (192 atoms): 317 to 779 s each on 16 vCPUs (AMD EPYC, Intel Xeon).", "r²SCAN single point on the perfect supercell in our DFT code, 2 runs (64 to 192 atoms): 13 to 29 s each on 16 vCPUs (AMD EPYC).", "PBEsol single point on the perfect supercell in our DFT code (192 atoms): 24 s on 16 vCPUs (AMD EPYC).", "RPBE single point on the perfect supercell in our DFT code (192 atoms): 25 s on 16 vCPUs (AMD EPYC).", "r²SCAN stresses of the perfect crystal, for its volume, in our DFT code (8 atoms): 59 s on 8 vCPUs (AMD EPYC)."]}